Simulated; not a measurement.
{"formula": "Ca(N3)2", "space_group": "Fddd", "property": "quasiparticle band gap", "method": {"name": "G₀W₀ from r²SCAN, without phonons or spin–orbit coupling", "program": "dft", "known_error": "In our tests on 44 semiconductors without heavy atoms, none an oxide, G₀W₀ from r²SCAN missed the measured band gap by 0.15 eV on average, and was more often too wide."}, "notes": ["Excitons absorb light below this gap: by some tens of meV in a covalent semiconductor, by up to several tenths of an eV in an oxide, and by 1 to 4 eV where molecular ions or separate groups, such as NO₂⁻ or VO₄³⁻, hold them.", "The DFT code gives the quasiparticle levels, and our own scripts extrapolate them in plane waves and k-points and interpolate them onto a denser mesh of k-points.", "Coordinates of k are in the reciprocal axes of the conventional cell.", "The remaining notes are on the crystal's structure and ground state.", "r²SCAN makes azides too stable beside N₂. So an azide can seem stable though the real one would release energy by giving off N₂."], "caution": "Some of these results are doubtful; see the notes after them.", "structure": {"origin_choice": 2, "cell": {"a": 5.909, "b": 11.049, "c": 11.28}, "sites": [["Ca", "8a", 0.125, 0.125, 0.125], ["N", "16g", 0.125, 0.125, 0.4994], ["N", "32h", 0.0261, 0.3065, 0.9986]], "relaxed_in": "r²SCAN", "starting_structure": "a calculated one from the Materials Project"}, "values": {"band_gap_eV": 6.69, "gap_type": "direct, or nearly so", "valence_top_at": "Γ", "conduction_bottom_at": "Γ", "least_direct_gap_eV": 6.69, "numerical_error_eV": 0.06, "quasiparticle_weight_at_valence_top": 0.8, "quasiparticle_weight_at_conduction_bottom": 0.83, "gap_between_the_same_states_in_r²SCAN_eV": 3.9, "gap_between_the_same_states_with_bare_exchange_eV": 11.7}, "ground_state": {"method": "r²SCAN", "program": "dft", "energy_above_hull_meV_per_atom": 86, "band_gap_eV": 3.9, "magnetic_order": "none"}, "notes_on_the_results": {"notes": ["Other k-points, in another valley or along a flat band, lie so near an edge in energy that whether the gap is direct is too close to tell. Taken at face value, the valence band is 0.01 eV lower at a point near k = (0, 0, 0.5) than at Γ.", "On 64 k-points, with the screening and the empty bands cut off at 100 eV, G₀W₀'s gap is an unconverged 6.55 eV. Extrapolating the mesh, from 24 and 64 points, changes that by 0.00 eV. Extrapolating the basis, by runs with harder PAW files and cutoffs of up to 260 eV on a coarser mesh, and by a remainder that is fitted to higher cutoffs in small cells, changes it by +0.14 eV. The numerical error is about ±0.06 eV, mostly from the basis.", "The remaining notes are on the crystal's structure and ground state.", "Learned potentials relaxed some other structures of this formula and put them higher, and DFT didn't calculate them, so one may still be lower."]}, "run_times": {"this_property": ["G₀W₀@r²SCAN quasiparticle energies with their ground state, 5 runs (14 atoms): from 7 s (3 k-points, 458 bands, 100 eV screening cutoff) to 35 s (3 k-points, 1,793 bands, 260 eV screening cutoff) on 4 vCPUs (AMD EPYC), summing to 89 s.", "G₀W₀@r²SCAN quasiparticle energies with their ground state (14 atoms, 4×4×4 k-mesh, 458 bands, 100 eV screening cutoff): 18 s on 16 vCPUs (AMD EPYC).", "r²SCAN single point with band energies (14 atoms, 45 k-points, bands at 18 k-points): 8 s on 4 vCPUs (AMD EPYC).", "Together these used 11 vCPU-minutes."]}}